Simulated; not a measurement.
{"formula": "CsRb3Zn2H8", "space_group": "P-3m1", "property": "effective masses", "method": {"name": "r²SCAN without spin–orbit coupling or phonons, as the bare bands' conductivity masses, averaged over each edge's carriers at 300 K", "program": "The DFT code and BoltzTraP2 26.3.1", "known_error": "We have no test on bands as narrow as its holes', whose masses depend strongly on the functional, and whose real carriers often hop as small polarons, while in our tests the electrons' masses of 12 semiconductors were 8% off HSE06's."}, "notes": ["A carrier's mass is the harmonic mean over directions.", "The distance to the next band is the least at one k-point, among the states within 0.1 eV of the edge.", "The remaining notes are on the crystal's structure and ground state.", "The gap in r²SCAN is typically 20 to 30% too narrow, by our tests."], "structure": {"cell": {"a": 5.943, "c": 9.827}, "sites": [["Cs", "1a", 0, 0, 0], ["Rb", "1b", 0, 0, 0.5], ["Rb", "2d", "1/3", "2/3", 0.2752], ["Zn", "2d", "1/3", "2/3", 0.7122], ["H", "2d", "1/3", "2/3", 0.5463], ["H", "6i", 0.1819, 0.8181, 0.7645]], "relaxed_in": "r²SCAN", "starting_structure": "a calculated one from the Alexandria database"}, "values": {"electron_mass_mₑ": 0.76, "electron_masses_by_direction_mₑ": {"in the ab plane": 0.84, "along c": 0.63}, "electron_density_of_states_mass_mₑ": 0.74, "effective_density_of_conduction_states_at_300_K_per_cm3": 1.6e+19, "conduction_bottom_at": "Γ", "distance_to_the_next_conduction_band_eV": 1.31, "hole_mass_mₑ": 3.6, "hole_masses_by_direction_mₑ": {"in the ab plane": 4.4, "along c": 2.6}, "hole_density_of_states_mass_mₑ": 3.6, "effective_density_of_valence_states_at_300_K_per_cm3": 1.7e+20, "valence_top_at": "Γ", "distance_to_the_next_valence_band_eV": 0.09}, "ground_state": {"method": "r²SCAN", "program": "dft", "energy_above_hull_meV_per_atom": 52, "magnetic_order": "none"}, "run_times": {"this_property": ["r²SCAN single point with band energies, 2 runs (14 atoms, 36 k-points): 21 s (bands at 31 k-points) and 22 s (bands at 26 k-points) on 4 vCPUs (Intel Xeon).", "r²SCAN single point with band energies, 3 runs (14 atoms, 36 k-points): from 4 s (bands at 102 k-points) to 14 s (bands at 320 k-points) on 16 vCPUs, summing to 24 s.", "BoltzTraP2, band interpolation and Boltzmann transport (14 atoms, 6 bands, 135 irreducible k-points): 5 s on 4 vCPUs (AMD EPYC).", "Together these used 9.6 vCPU-minutes."]}}